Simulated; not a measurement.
{"formula": "Mg3MoO6", "space_group": "R3", "property": "vacancy", "of": {"defect": "Mo vacancy", "charge": 0}, "method": {"name": "r²SCAN supercell, relaxed in a fixed cell", "program": "dft", "known_error": "In 25 pure metals the vacancy's energy was 0.3 eV from the measured one on average and up to 1.1 eV off, and five vacancies other than O's in compounds with a gap were 0.2 to 1.1 eV too low; no alloy or metallic compound was checked, and of magnetic compounds only two oxides, whose O vacancies were 0.3 and 0.9 eV too high."}, "notes": ["Those differ slightly, which adds to the error of any difference between the runs, and can by itself fail a check.", "It is in a supercell of 80 atoms that repeats every 10.3 Å.", "In the compound the chemical potential of Mo is at most its element's, and wherever it is lower, the vacancy costs less by as much.", "Only the neutral defect was calculated, though in a crystal with a gap a charged one may cost less.", "The remaining notes are on the crystal's structure and ground state.", "The gap in r²SCAN is typically 20 to 30% too narrow, by our tests."], "structure": {"cell": {"a": 5.125, "c": 13.8}, "sites": [["Mg", "3a", 0, 0, 0], ["Mg", "3a", 0, 0, 0.2163], ["Mg", "3a", 0, 0, 0.505], ["Mo", "3a", 0, 0, 0.7085], ["O", "9b", 0.034, 0.3337, 0.7737], ["O", "9b", 0.0453, 0.6736, 0.2799]], "relaxed_in": "r²SCAN", "starting_structure": "a calculated one from the Alexandria database"}, "values": {"formation_energy_with_its_atom_put_in_its_element_eV": 14.88, "the_same_with_no_atom_moved_eV": 17.66, "element_as": "bcc Mo (space group Im-3m)", "change_of_net_moment_muB": 2.0}, "ground_state": {"method": "r²SCAN", "program": "dft", "energy_above_hull_meV_per_atom": 44, "magnetic_order": "none"}, "notes_on_the_results": {"notes": ["Relaxing moves the nearest atoms: 6 O by between 1.05 Å inwards and 0.36 Å outwards. That counts only the distance from the site, and the whole move is up to 1.81 Å. The distances that shorten by 0.4 Å or more, to under 3.6 Å, are 1 O–O from 2.82 to 1.41 Å, 1 O–O from 2.66 to 1.50 Å, 1 Mg–O from 4.05 to 2.78 Å, 1 Mg–O from 3.36 to 2.80 Å, 1 Mg–O from 4.63 to 2.82 Å, 1 Mo–O from 3.62 to 3.22 Å and 3 more, which may include new bonds.", "The crystal's gap in r²SCAN is 2.82 eV, and the vacancy leaves 4.0 electrons in it, about 0.7 eV above the valence band (from 0.4 to 0.8 eV in this cell), and 1.0 electrons in it, about 1.2 eV above the valence band, and 2.0 empty states in it, about 1.7 eV above the valence band. Further filled levels lie up to about 0.2 eV above the valence band.", "A learned potential (PET-OMat) gave DFT its first guess. It also pushed the atoms around this vacancy to look for other minima, and the lowest that it reached in that way led DFT to a higher form. Eight further starting structures for DFT had a new bond or two between the vacancy's anions, or one anion moved into the empty site. One of the first kind gave the lowest form. Also relaxed: the same site from a pushed guess, 0.09 eV higher (its largest move is O's 1.99 Å, its shortest new contact is O–O at 1.40 Å and its highest filled level lies about 1.5 eV above the valence band); the same site from a starting structure with an anion in the empty site, 0.10 eV higher (its largest move is O's 2.11 Å, its shortest new contact is O–O at 1.42 Å and its highest filled level lies about 1.0 eV above the valence band); the same site from a starting structure with bonded anions, 0.13 eV higher (its largest move is O's 1.60 Å, its shortest new contact is O–O at 1.44 Å and its highest filled level lies about 1.0 eV above the valence band); the same site from a starting structure with bonded anions, 0.29 eV higher; the same site from a starting structure with bonded anions, 0.41 eV higher; the same site from a starting structure with an anion in the empty site, 0.48 eV higher; the same site from a starting structure with bonded anions, 0.97 eV higher; the same site from the undistorted crystal, 1.07 eV higher; the same site from a starting structure with bonded anions, 1.33 eV higher."]}, "run_times": {"this_property": ["The learned potential PET-OMat, relaxations of a supercell with a vacancy (79 atoms, 1 defect position): 2.0 min on 16 vCPUs (AMD EPYC).", "r²SCAN relaxation in a fixed cell, 17 runs (2×2×2 k-mesh): from 19 s (80 atoms, 5 steps) to 1.9 min (79 atoms, 29 steps) on 16 vCPUs (AMD EPYC), summing to 19 min.", "r²SCAN single point, 24 runs (79 atoms): from 17 s (2×2×2 k-mesh, spin-polarised) to 1.9 min (25 k-points, spin-polarised) on 16 vCPUs (AMD EPYC), summing to 19 min.", "r²SCAN single point, 2 runs: 9 s (10 atoms, 200 k-points) and 35 s (79 atoms, 2×2×2 k-mesh) on 4 vCPUs (AMD EPYC).", "r²SCAN single point (10 atoms, 4×4×4 k-mesh): 5 s on 4 vCPUs (Intel Xeon Platinum 8488C).", "r²SCAN single point, 4 runs (79 atoms, 2×2×2 k-mesh, spin-polarised): 1.8 to 2.6 min each on 16 vCPUs (AMD EPYC), summing to 8.2 min.", "r²SCAN relaxation in a fixed cell (79 atoms, 2×2×2 k-mesh, spin-polarised, 10 steps): 13 min on 16 vCPUs (AMD EPYC).", "Together these used 16 vCPU-hours.", "Its runs, timed or not, include those on the perfect crystal, but not any shared ones behind its element's energy."]}}